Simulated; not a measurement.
{"formula": "Ca2NiC2", "space_group": "C2/c", "property": "electric field gradients and quadrupole couplings", "method": {"name": "r²SCAN", "program": "our DFT code", "known_error": "In our tests on 74 crystals, 83 quadrupole couplings of various elements lay typically 10% from the measured ones, and within 25% four times in five, though small ones can be far off."}, "notes": ["The gradients are for atoms at rest. Vzz is the tensor's principal value of largest size. A coupling is the size of eQVzz/h, for the isotope's tabulated quadrupole moment Q (Stone, IAEA, INDC(NDS)-0833, 2021).", "The gradient at Ni is less sure than the known error says. In our repeats of gradients over 0.3 × 10²¹ V/m² that passed our other checks, our DFT code's and VASP's sizes differed by over a quarter at 17 of 48 sites of Ni and 12 of 44 of Ir, against 4% of all others."], "caution": "Some of these results are doubtful; see the notes after them.", "values": {"sites": {"Ca": {"Vzz_1e21_V_per_m2": 3.43, "asymmetry": 0.44, "Vzz_axis": "at 79° to its shortest bond (to C)", "isotope": "43Ca", "quadrupole_coupling_size_MHz": 3.39, "highest_NQR_line_MHz": 0.712}, "Ni": {"Vzz_1e21_V_per_m2": -4.93, "asymmetry": 0.13, "isotope": "61Ni", "quadrupole_coupling_size_MHz": 19.3, "highest_NQR_line_MHz": 9.69}, "C": {"Vzz_1e21_V_per_m2": -3.71, "asymmetry": 0.1}}}, "structure": {"cell": {"a": 12.393, "b": 4.494, "c": 7.703, "beta": 127.25}, "sites": [["Ca", "8f", 0.1336, 0.229, 0.2151], ["Ni", "4e", 0, 0.7187, 0.25], ["C", "8f", 0.1832, 0.2686, 0.9311]], "relaxed_in": "r²SCAN", "starting_structure": "a calculated one from the Alexandria database"}, "ground_state": {"method": "r²SCAN", "program": "our DFT code", "energy_above_hull_meV_per_atom": 58, "magnetic_order": "none"}, "notes_on_the_results": {"notes": ["At Ni and C, a coarser mesh of k-points may change the gradient by up to a quarter, or by 0.04 × 10²¹ V/m² where it is small."]}, "run_times": {"this_property": ["Our DFT code, r²SCAN single point with electric field gradients, 2 runs (10 atoms): 18 s (1,120 k-points) and 29 s (2,268 k-points) on 16 vCPUs (AMD EPYC)."]}}